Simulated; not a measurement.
{"formula": "MoCoIr2", "space_group": "Amm2", "property": "orbital make-up of the electronic states", "method": {"name": "r²SCAN, with Löwdin's projections of the states", "program": "our DFT code", "known_error": "In our tests on 61 crystals, our DFT code and VASP agreed within 0.05 eV on a centre and 1 point on a share nine times in ten, but another choice of orbitals often changes a share by 10 to 60% of itself, and typically moves a centre by 0.1 eV, or by 0.3 for an early metal's d and 0.7 for a metal's p."}, "notes": ["Our DFT code projects the states on free atoms' orbitals, made orthogonal by Löwdin's method, and our own script averages over energy, so counts and shares are approximate.", "A shell's centre is the mean energy of the middle 80% of its filled states, over all its element's atoms, and its marks are the means around their 10% and 90% points. Its count includes its share of the bonds, so a formally empty shell has one too.", "Energies are from the Fermi level, and states are counted down to −12 eV, or −17 for Mo 4d. A shell may have gaps between its marks, so its centre is a mean and needn't be a level. Weight in a distant band can pull a mark far out, and the centre too.", "Densities of states are of both spins, and are converged to about 5%, except beside narrow peaks and in dips. Those at the Fermi level are averaged over about 0.1 eV, so beside a steep edge they take in its tail.", "The rest of the states lies in shells that aren't named, such as most elements' outer s, or in no orbital, as between the atoms. Most metals' empty p shells aren't projected on, so their neighbours' counts and shares take in part of that weight.", "These states are calculated without spin–orbit coupling, which would split Ir 5d.", "The remaining notes are on the crystal's structure and ground state.", "r²SCAN puts the magnetic metals Cr, Fe and Co too low in energy beside many of their compounds, so one that has been made can seem unstable, most of all where that element is among its competing phases.", "r²SCAN can give a metal moments that are too large, or that the real one lacks, and can choose the wrong order."], "values": {"filled_shells": {"Mo 4d": {"electrons_per_atom": 5.2, "centre_eV": -3.56, "lower_mark_eV": -6.5, "upper_mark_eV": -1.1}, "Co 3d": {"electrons_per_atom": 7.7, "centre_eV": -2.54, "lower_mark_eV": -4.8, "upper_mark_eV": -0.9}, "Ir 5d": {"electrons_per_atom": 7.9, "centre_eV": -3.96, "lower_mark_eV": -6.5, "upper_mark_eV": -1.3}}, "states_at_the_fermi_level_per_eV_per_atom": 0.58, "mean_states_per_eV_per_atom_in_ranges_from_the_fermi_level": {"−1.5 to 0 eV": 0.86, "−0.3 to 0 eV": 0.5, "0 to 0.3 eV": 0.65, "0 to 1.5 eV": 1.01}, "shares_at_the_fermi_level_percent": {"Ir 5d": 41, "Co 3d": 25, "Mo 4d": 24, "the rest": 9}, "states_at_the_fermi_level_per_eV_per_atom_of_its_element": {"Mo 4d": 0.57, "Co 3d": 0.58, "Ir 5d": 0.48}}, "structure": {"cell": {"a": 4.307, "b": 5.437, "c": 9.343}, "sites": [["Mo", "2a", 0, 0, 0], ["Mo", "2b", 0.5, 0, 0.3296], ["Co", "4d", 0, 0.2479, 0.2485], ["Ir", "2a", 0, 0, 0.4976], ["Ir", "2b", 0.5, 0, 0.8333], ["Ir", "4e", 0.5, 0.2501, 0.5893]], "relaxed_in": "r²SCAN", "starting_structure": "a calculated one from the Open Quantum Materials Database"}, "ground_state": {"method": "r²SCAN", "program": "our DFT code", "energy_above_hull_meV_per_atom": 43, "magnetic_order": "antiferromagnetic"}, "notes_on_the_results": {"notes": ["Within 1.5 eV of the Fermi level the density of states, per eV and atom and averaged over about 0.1 eV, is highest (1.57) at +1.10 eV. Within 1.5 eV of the Fermi level it is lowest (0.43) at −0.35 eV."]}, "run_times": {"this_property": ["Our DFT code, r²SCAN single point with density of states (16 atoms, 224 k-points, 1,260-point k-mesh for the density of states, spin-polarised): 3.3 min on 16 vCPUs (Intel Xeon)."]}}